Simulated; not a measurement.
{"film": "amorphous In–Ga–Zn oxide (In:Ga:Zn = 1:2:1)", "defect": "an oxygen vacancy", "method": "Plane-wave PAW DFT in VASP 6.6.1, with the potentials In_d, Ga_d_GW, Zn, O and H, at 450 eV, in a periodic amorphous cell of about 72 metal atoms, made self-consistent at the one k-point (¼, ¼, ¼). Each run begins with a rough one in PBEsol, which in a charged cell gives a BRMIX warning, as it starts from neutral atoms. Every run is a single point at a structure that r²SCAN relaxed in our DFT code, in a cell that a learned potential had quenched. A defect's structure is a minimum from a search about one site. It needn't be the lowest there, nor its charge the stable one. The cell has one defect for about 100 O, and a uniform background cancels any charge. Its O are matched to the perfect film's by the least movement, which also names any vacant site, and a distance from the defect is from the nearest of that site and its H. The O K edge is the absorption of X-rays by one O's 1s electron, in the dipole approximation, as the mean of three polarisations. The cell is made self-consistent, without spin, with a whole 1s electron or half of one taken from that O and from the cell, in the meta-GGA r²SCAN or LAK. With that density held, the empty levels are found at four special k-points. A line's energy is its level, plus the cost in total energy of the whole hole in the same functional, plus one constant for each method, which puts crystalline ZnO's highest peak at 537.6 eV, the median of seven published spectra, which span 1.1 eV. Lines are Gaussians, 1 eV wide at half height, and there are no vibrations or excitations of a second electron. Everything is for 528 to 548 eV. The edge is where the cross-section first reaches 0.25 Mb, the mean energy is weighted by it, and a peak is a maximum that stands out by 3% of the highest. An initial-state shift is the depth of r²SCAN's 1s level with no hole, less the mean in the perfect cell. For that, the levels of the half of the atoms that lie furthest from the defect are aligned with the perfect cell's. The O is the hydroxyl's, or at a vacancy the one within 4 Å whose level the vacancy changes most, up or down. It's compared with the O at the same site of the perfect film. A film's spectrum would be the mean over all its O. The initial-state shifts aren't corrected for the charged defect's periodic images or background. In, Ga and Zn count as bonded to O within 2.65, 2.35 and 2.5 Å, and to H within 2.45, 2.2 and 2.25, and H to O within 1.3.", "film's_making": "The film is modelled by 8 cubic, periodic and stoichiometric cells of 171 atoms, with no surface and no hydrogen of their own. A learned potential cooled each from a melt, at 10 K/ps from 1,900 to 700 K, at no pressure. r²SCAN relaxed the cells to zero pressure, though a cube keeps a shear stress of about 1 GPa, and aged them: it put a vacancy (neutral, and +2) or a proton at each O, or a hydride beside each metal atom, relaxed, undid that and relaxed again, and kept any form that was over 0.04 eV lower with no O–O or metal–metal bond. A wider search can still find lower ones. A sputtered or ALD film isn't made so, and its structure may differ.", "known_errors": "At three sites in r²SCAN with a whole hole, a 3×3×3 mesh in place of the four k-points changed the cross-section by 1% on average, and moved the edge and peaks by at most 0.1 eV, though a faint peak can come or go. No larger cell was tried, and no second code has repeated a spectrum.", "lab_check": "Six measured peaks of crystalline β-Ga₂O₃, In₂O₃ and Mg(OH)₂ were compared with our nearest ones. On the scale that we had fixed beforehand, from the highest peaks of ZnO and MgO, r²SCAN's with a whole hole were 1.0 eV off on average, or 30% of the peaks' spacing, which misses our bar of 15%. That matched different peaks of MgO, so after seeing the spectra we set the scale here on ZnO alone. On it the miss is 0.5 eV (15%) with a whole hole in either functional, which is no fresh test. Half a hole does as well on the oxides, but gives no separate first peak in the hydroxide. The heights weren't checked, and we found no measured spectrum of a film like these or of a defect.", "series": "O K edges: oxygen vacancies in amorphous In–Ga–Zn oxide (In:Ga:Zn = 1:2:1)", "cell": {"name": "cell 2, site 80", "atoms_with_no_defect": "In18 Ga36 Zn18 O99", "side_Å": 12.88, "film's_density_g/cm³": 5.66}, "charge": "+2", "metals_about_the_vacant_site_in_the_perfect_film": "InGa2", "atoms_within_4_Å_of_the_defect_or_described_below,_by_their_numbers_in_this_cell,_xyz_in_Å": "the vacant site: 0.00 0.00 0.00; O 118: -0.56 -1.67 0.29; In 1: 1.53 -0.90 0.29; Ga 39: -1.86 -0.44 -0.32; O 117: 1.51 1.27 -0.01; O 73: -1.23 0.93 -1.48; Ga 42: 0.01 2.05 -0.68; O 127: -2.12 0.42 1.31; O 103: 1.44 0.64 2.65; O 137: -0.89 3.05 0.57; O 109: -2.10 -1.47 -2.03; O 131: 3.08 -0.72 -1.17; O 108: 1.57 -2.96 -0.45; Ga 29: -0.16 -3.47 -0.29; O 154: 3.22 -1.08 1.51; O 166: -0.64 -1.50 3.34; Zn 62: -2.27 -0.63 2.90; In 5: 2.52 2.35 1.50; Ga 40: -1.67 -0.20 -3.48; O 95: -3.80 -0.04 -0.73; O 89: 0.31 3.38 -1.92; In 13: -2.71 2.38 1.53; O 115: 2.33 1.39 -2.87", "about_this_form": ["The film doesn't go back once this defect is undone, so its changes include a lasting rearrangement."], "O": "atom 127", "is": "the most changed O within 4 Å", "neighbours_(and_how_many_O_each_metal_has)": "Ga at 1.86 Å (5 O), Zn at 1.91 Å (4 O), In at 2.06 Å (5 O)", "from_the_defect_Å": 2.53, "in_the_perfect_film": "Ga at 1.88 Å (4 O), Zn at 2.01 Å (4 O), In at 2.16 Å (5 O), In at 2.49 Å (7 O)", "moved_from_there_Å": 0.66, "initial-state_shift_in_r²SCAN_eV": -0.51, "of_which_the_change_from_the_perfect_film_eV": -0.92, "absorption_in_the_perfect_film": {"cross-section_in_Mb_at_every_0.5_eV_from_528_eV": {"r²SCAN, whole hole": "0.00 0.00 0.00 0.00 0.00 0.00 0.01 0.04 0.12 0.30 0.56 0.86 1.14 1.27 1.29 1.23 1.08 0.93 0.82 0.71 0.62 0.60 0.62 0.58 0.44 0.34 0.29 0.26 0.26 0.28 0.31 0.33 0.33 0.30 0.28 0.27 0.27 0.29 0.34 0.38 0.38", "r²SCAN, half a hole": "0.00 0.00 0.00 0.00 0.00 0.01 0.03 0.08 0.18 0.31 0.45 0.64 0.86 1.12 1.30 1.33 1.35 1.36 1.23 0.96 0.84 0.86 0.91 0.77 0.59 0.47 0.37 0.33 0.34 0.35 0.38 0.40 0.39 0.36 0.32 0.30 0.30 0.35 0.39 0.40 0.38", "LAK, whole hole": "0.00 0.00 0.00 0.00 0.00 0.00 0.01 0.05 0.14 0.32 0.57 0.85 1.14 1.29 1.31 1.22 1.03 0.86 0.76 0.66 0.58 0.56 0.59 0.56 0.43 0.33 0.28 0.25 0.24 0.27 0.31 0.33 0.33 0.30 0.27 0.26 0.26 0.29 0.33 0.37 0.37"}, "peaks_in_eV_(and_Mb)": {"r²SCAN, whole hole": "535.0 (1.29), 543.7 (0.33)", "r²SCAN, half a hole": "536.4 (1.36), 538.9 (0.91), 543.6 (0.40)", "LAK, whole hole": "534.9 (1.31), 543.8 (0.34)"}, "edge_eV": {"r²SCAN, whole hole": 532.38, "r²SCAN, half a hole": 532.27, "LAK, whole hole": 532.33}, "mean_energy_eV": {"r²SCAN, whole hole": 538.12, "r²SCAN, half a hole": 538.4, "LAK, whole hole": 538.07}}, "absorption_with_the_defect": {"cross-section_in_Mb_at_every_0.5_eV_from_528_eV": {"r²SCAN, whole hole": "0.00 0.00 0.00 0.00 0.00 0.02 0.08 0.23 0.41 0.48 0.58 0.69 0.76 0.81 0.80 0.76 0.66 0.65 0.69 0.66 0.67 0.69 0.65 0.59 0.52 0.58 0.67 0.68 0.62 0.53 0.47 0.52 0.58 0.50 0.41 0.37 0.34 0.32 0.32 0.34 0.34", "r²SCAN, half a hole": "0.00 0.00 0.00 0.00 0.01 0.05 0.14 0.28 0.37 0.45 0.55 0.66 0.80 0.82 0.78 0.75 0.77 0.80 0.77 0.74 0.78 0.82 0.75 0.63 0.62 0.71 0.83 0.88 0.76 0.61 0.59 0.69 0.70 0.60 0.52 0.46 0.40 0.39 0.41 0.41 0.38", "LAK, whole hole": "0.00 0.00 0.00 0.00 0.00 0.03 0.10 0.27 0.41 0.46 0.59 0.69 0.74 0.78 0.79 0.75 0.66 0.64 0.65 0.62 0.64 0.67 0.63 0.57 0.50 0.55 0.64 0.64 0.58 0.51 0.48 0.54 0.58 0.47 0.39 0.36 0.33 0.31 0.32 0.34 0.34"}, "peaks_in_eV_(and_Mb)": {"r²SCAN, whole hole": "534.6 (0.81), 537.0 (0.69), 538.4 (0.69), 541.3 (0.68), 543.9 (0.58)", "r²SCAN, half a hole": "534.3 (0.83), 536.5 (0.80), 538.4 (0.82), 541.4 (0.89), 543.7 (0.72), 547.2 (0.41)", "LAK, whole hole": "534.9 (0.79), 538.5 (0.67), 541.2 (0.65), 543.8 (0.59)"}, "edge_eV": {"r²SCAN, whole hole": 531.54, "r²SCAN, half a hole": 531.4, "LAK, whole hole": 531.44}, "mean_energy_eV": {"r²SCAN, whole hole": 538.94, "r²SCAN, half a hole": 539.24, "LAK, whole hole": 538.9}}, "change_from_the_perfect_film_eV": {"edge": {"r²SCAN, whole hole": -0.83, "r²SCAN, half a hole": -0.87, "LAK, whole hole": -0.89}, "mean energy": {"r²SCAN, whole hole": 0.83, "r²SCAN, half a hole": 0.84, "LAK, whole hole": 0.82}}, "run_times": ["r²SCAN ground state, with core levels and field gradients, in VASP, 2 runs (170 to 171 atoms): 458 to 745 s each on 16 vCPUs (AMD EPYC).", "r²SCAN single point with a core hole, and its absorption at that density, in VASP, 2 runs (170 to 171 atoms): 1,465 to 1,810 s each on 16 vCPUs (AMD EPYC).", "r²SCAN single point with half a core hole, and its absorption at that density, in VASP, 2 runs (170 to 171 atoms): 2,298 to 2,384 s each on 16 vCPUs (AMD EPYC, Intel Xeon).", "LAK single point with a core hole, and its absorption at that density, in VASP, 2 runs (170 to 171 atoms): 2,976 to 3,164 s each on 16 vCPUs (AMD EPYC).", "LAK ground state, with core levels and field gradients, in VASP, 2 runs (170 to 171 atoms): 517 to 972 s each on 16 vCPUs (AMD EPYC)."]}